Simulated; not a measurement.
{"formula": "TiNb5Ru10B4", "space_group": "P4/m", "property": "Mössbauer parameters", "of": {"nucleus": "99Ru"}, "method": {"name": "r²SCAN", "program": "dft", "known_error": "In our tests its isomer shifts missed 11 measured ones by 0.06 mm/s on average, of a range of 1.9."}, "notes": ["The parameters are for atoms at rest. Velocities are for the γ ray of 89.4 keV. The coupling is eQVzz, for the excited level's tabulated quadrupole moment Q of +231 mb (Stone, IAEA, INDC(NDS)-0833, 2021). A site's number counts its element's sites in the structure's order.", "The isomer shift is against Ru metal, from the density at the nucleus by a straight line that is fitted to the measured shifts of 11 sites. Four of those are complex ions, which we calculated in salts of our own choice. We haven't compared this nucleus's calculated couplings with measured ones."], "structure": {"cell": {"a": 9.351, "c": 2.999}, "sites": [["Ti", "1a", 0, 0, 0], ["Nb", "1c", 0.5, 0.5, 0], ["Nb", "4j", 0.1745, 0.3214, 0], ["Ru", "2f", 0, 0.5, 0.5], ["Ru", "4k", 0.0699, 0.7843, 0.5], ["Ru", "4k", 0.2811, 0.5718, 0.5], ["B", "4j", 0.119, 0.6258, 0]], "relaxed_in": "r²SCAN", "starting_structure": "a guess, made by putting other elements into another crystal's structure, and relaxing or resizing it with learned potentials"}, "values": {"sites": {"Ru1": {"isomer_shift_mm_per_s": -0.09, "quadrupole_coupling_mm_per_s": 0.53, "Vzz_1e21_V_per_m2": 6.78, "asymmetry": 0.71, "Vzz_axis": "along c"}, "Ru2": {"isomer_shift_mm_per_s": -0.1, "quadrupole_coupling_mm_per_s": -0.23, "Vzz_1e21_V_per_m2": -2.96, "asymmetry": 0.37, "Vzz_axis": "at right angles to c"}, "Ru3": {"isomer_shift_mm_per_s": -0.11, "quadrupole_coupling_mm_per_s": -0.23, "Vzz_1e21_V_per_m2": -2.98, "asymmetry": 0.2, "Vzz_axis": "at right angles to c"}}, "mean_isomer_shift_mm_per_s": -0.1}, "ground_state": {"method": "r²SCAN", "program": "dft", "energy_above_hull_meV_per_atom": 0, "magnetic_order": "none"}, "notes_on_the_results": {"notes": ["By Löwdin's projections, Ru1's d orbitals hold 7.22 electrons, and dxy + dx²−y² − (dxz + dyz)/2 − dz² is +0.07, with z along the axis of Vzz; Ru2's d orbitals hold 7.28 electrons, and dxy + dx²−y² − (dxz + dyz)/2 − dz² is −0.08, with z along the axis of Vzz; Ru3's d orbitals hold 7.26 electrons, and dxy + dx²−y² − (dxz + dyz)/2 − dz² is −0.12, with z along the axis of Vzz. These counts move charge from anions to cations, so they compare only between sites with like neighbours, and to about 0.03 electron. A positive imbalance makes Vzz more positive, but uneven p orbitals, which aren't counted, often outweigh it."]}, "run_times": {"this_property": ["r²SCAN single point with electric field gradients, 2 runs (20 atoms): 18 s (352 k-points) and 21 s (700 k-points) on 16 vCPUs (Intel Xeon).", "r²SCAN single point (20 atoms, 352 k-points): 24 s on 16 vCPUs (Intel Xeon).", "Together these used 17 vCPU-minutes."]}}